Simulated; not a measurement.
{"formula": "BaMg(CO3)2", "space_group": "R-3c", "property": "point defect", "of": {"defect": "Cl on O's site"}, "method": {"name": "HSE06 supercell at one k-point, with the atoms held where r²SCAN left them after a search in PBEsol, and corrected for its size", "program": "VASP 6.6.1, with our DFT code for the band gap and the permittivities, and pydefect 0.10.1 for the correction"}, "notes": ["Charges from +1 to −3 were calculated, in a supercell of 80 atoms whose images lie 10.0 Å apart. There, at one mean-value k-point, away from Γ, VASP relaxed 19 defect structures with PBEsol, and then, with r²SCAN, the best at each charge that the defect held. A relaxation stops, often at its first step in the second functional, once it is predicted to gain under 4 meV more in the first or 8 meV in the second, and that gain is counted. One that runs out of steps may have up to 50 meV left. The size correction (after Kumagai and Oba) uses a static permittivity of 8.6 to 13.8 by axis.", "The study in r²SCAN has these doubts. A charge more negative than −1 would be unusual for this defect, and isn't counted. Its last electrons may be trapped on the host's atoms beside it. Whether a charge more negative than −1 is stable isn't known, since that turns on an energy that this method can't give. The hybrid ran only on its structures, so a level beside a charge of −2 isn't settled here either.", "Only the nearest neighbours are listed, so longer bonds may be left out.", "The remaining notes are on the crystal's structure and ground state.", "The gap in r²SCAN is typically 20 to 30% too narrow, by our tests."], "caution": "Some of these results are doubtful; see the notes after them.", "values": {"host_band_gap_eV": 6.28, "stable_charges": [1, -1], "further_charges_may_be_stable": true, "transition_levels": [{"charges": "+1/-1", "above_valence_band_eV": 3.52, "below_conduction_band_eV": 2.75}]}, "structure": {"cell": {"a": 5.025, "c": 33.491}, "sites": [["Ba", "6a", 0, 0, 0.25], ["Mg", "6b", 0, 0, 0], ["C", "12c", 0, 0, 0.1306], ["O", "36f", 0.0418, 0.482, 0.2962]], "relaxed_in": "r²SCAN", "starting_structure": "a calculated one from the Materials Project"}, "ground_state": {"method": "r²SCAN", "program": "our DFT code", "energy_above_hull_meV_per_atom": 1, "magnetic_order": "none"}, "notes_on_the_results": {"notes": ["VASP then ran HSE06 on five of the defect's structures and on the perfect cell, with the atoms held. Those are the states that were stable in r²SCAN or might become so, and the hybrid hasn't tested any other charge. The valence-band top is the perfect cell's highest level, moved by r²SCAN's step from its k-point to the true top, and the gap of 6.3 eV is HSE06's by our DFT code.", "As the Fermi level rises through the gap, the defect's charge seems to go from +1 to −1, then −2, then −3. (+1/−1) lies 3.52 eV above the valence-band top and 2.75 eV below the conduction-band bottom. It takes more than one electron at once (negative U), and there the charge 0 lies 0.19 eV higher. (−1/−2) isn't settled, and came out 5.82 eV above the valence-band top and 0.46 eV below the conduction-band bottom. (−2/−3) isn't settled, and came out 6.02 eV above the valence-band top and 0.25 eV below the conduction-band bottom.", "Counting from the valence-band top, the study from r²SCAN's energies, in the same gap, has (+1/0) at 3.49 eV; (0/−1) at 3.50 eV; (−1/−2) at 5.49 eV; (−2/−3) at 5.98 eV. Not all of that study's levels are settled.", "At a charge of +1, it has 1 C at 1.82 Å and 1 Mg at 2.48 Å, where O had 1 C at 1.28 Å and 1 Mg at 2.06 Å, and lies 0.3 Å off the site. At a charge of −1, it has 1 Mg at 2.43 Å, 2 O at 2.83 to 2.86 Å, 1 C at 3.03 Å and 2 Ba at 3.04 to 3.13 Å, where O had 1 C at 1.28 Å, 1 Mg at 2.06 Å, 2 O at 2.22 to 2.85 Å and 2 Ba at 2.79 to 3.12 Å, and lies 0.4 Å off the site, and one C atom has moved 2.1 Å away from the defect's site. At a charge of −2, with one unpaired electron and 54% of the atoms' spin on one C, it has 1 Mg at 2.38 Å, 2 C at 2.84 to 3.08 Å, 2 O at 2.86 Å and 3 Ba at 3.06 to 3.30 Å, where O had 1 C at 1.28 Å, 1 Mg at 2.06 Å, 2 Ba at 2.79 to 3.12 Å and 2 O at 2.85 Å, and lies 1.4 Å off the site, and 2 O atoms have moved 1.3 Å off their sites. At a charge of −3, it has 1 Mg at 2.37 Å, 2 O at 2.69 to 2.85 Å, 3 C at 2.86 to 3.29 Å and 3 Ba at 2.92 to 3.34 Å, where O had 1 C at 1.28 Å, 1 Mg at 2.06 Å, 2 Ba at 2.79 to 3.12 Å and 2 O at 2.85 Å, and lies 1.1 Å off the site, and one O atom has moved 1.3 Å off its site.", "At a charge of −3 at least one starting structure didn't settle, or rearranged the whole cell, and is left out. That near the conduction-band bottom, and at so high a charge, (−2/−3) may not lie in the gap at all, given the error of the correction for the cell's size.", "HSE06 often makes so wide a gap too narrow, by a few tenths of an eV or, in the widest, by over 2 eV, so levels may lie further from one edge or both than is given, and one just inside the true gap may be missed."], "on_the_method": {"known_error": "Twenty donors' levels were 0.13 eV from measured ones on average, but the eight deeper than 0.1 eV were 0.3 off and the worst 1.2."}}, "run_times": {"this_property": ["Our DFT code, r²SCAN single point (20 atoms, 49 k-points): 8 s on 4 vCPUs (AMD EPYC).", "Our DFT code, HSE06 single point (20 atoms, 25 k-points): 23 s on 16 vCPUs (AMD EPYC).", "Our DFT code, r²SCAN single point with band energies (20 atoms, 100 k-points, bands at 4 k-points): 11 s on 4 vCPUs (AMD EPYC).", "Our DFT code, r²SCAN DFPT Γ-point phonons, permittivity and Born charges with their ground state (20 atoms, 49 k-points, further k-points of its own for the field's response): 29 s on 16 vCPUs (AMD EPYC).", "pydefect, finite-size charge corrections, 28 runs: 2 to 4 s each on 4 vCPUs, summing to 69 s.", "Its runs, timed or not, include those on the perfect crystal, and the semilocal search for the defect's structures."]}}